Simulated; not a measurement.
{"formula": "Sr2ScTaO6", "space_group": "Fm-3m", "property": "electric field gradients and quadrupole couplings", "method": {"name": "r²SCAN", "program": "dft", "known_error": "In our tests on 74 crystals, 83 quadrupole couplings of various elements lay typically 10% from the measured ones, and within 25% four times in five, though small ones can be far off."}, "notes": ["The gradients are for atoms at rest. Vzz is the tensor's principal value of largest size. A coupling is the size of eQVzz/h, for the isotope's tabulated quadrupole moment Q (Stone, IAEA, INDC(NDS)-0833, 2021).", "Spin–orbit coupling is left out, which can move the gradients at and beside Ta. In our tests it moved some heavy elements' by next to nothing, and Bi's in Bi₂Se₃ by over half.", "The remaining notes are on the crystal's structure and ground state.", "In a wide-gap oxide of Ti, V, Nb, Ta, Mo or W, the gap in r²SCAN is typically 0 to 15% below the measured edge of absorption, by our tests."], "caution": "The crystal's structure or ground state is in some doubt; see the notes after the results.", "values": {"sites": {"Sr": {"Vzz_1e21_V_per_m2": 0.0}, "Sc": {"Vzz_1e21_V_per_m2": 0.0}, "Ta": {"Vzz_1e21_V_per_m2": 0.0}, "O": {"Vzz_1e21_V_per_m2": -0.76, "asymmetry": 0.0, "Vzz_axis": "along ⟨100⟩ (along its bonds to Sc and Ta)", "isotope": "17O", "quadrupole_coupling_size_MHz": 0.469, "highest_NQR_line_MHz": 0.141}}}, "structure": {"cell": {"a": 8.093}, "sites": [["Sr", "8c", 0.25, 0.25, 0.25], ["Sc", "4a", 0, 0, 0], ["Ta", "4b", 0.5, 0.5, 0.5], ["O", "24e", 0.2558, 0, 0]], "relaxed_in": "r²SCAN", "starting_structure": "a guess, made by putting other elements into a known structure and scaling its cell"}, "ground_state": {"method": "r²SCAN", "program": "dft", "energy_above_hull_meV_per_atom": 20, "magnetic_order": "none"}, "notes_on_the_results": {"notes": ["Among the atoms of O, Vzz lies along 3 different directions.", "By Löwdin's projections, O's p orbital along the axis of Vzz holds 1.66 electrons, and the two across it 1.67 each on average. These counts move charge from anions to cations, so they compare only between sites with like neighbours, and to about 0.03 electron. In our tests an imbalance of under 0.2 electron followed the gradient poorly.", "The remaining notes are on the crystal's structure and ground state.", "The crystal lies 20 meV per atom above another structure of this formula, one from the Materials Project in space group P2_1/c."]}, "run_times": {"this_property": ["r²SCAN single point with electric field gradients (10 atoms, 7×7×7 k-mesh): 6 s on 4 vCPUs (AMD EPYC).", "r²SCAN single point (10 atoms, 7×7×7 k-mesh): 5 s on 4 vCPUs (AMD EPYC).", "Together these used 44 vCPU-seconds."]}}